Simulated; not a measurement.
{"formula": "Bi12VO20", "space_group": "I23", "property": "plasma frequency and Fermi velocity", "method": {"name": "r²SCAN+U (U = 1 eV on V)", "program": "The DFT code and BoltzTraP2 26.3.1", "known_error": "In our tests on 28 metals, its plasma frequencies missed the measured ones by 13% in the median and were mostly too high, most of all in the magnets Fe and FeSn, at 1.7 and 2.6 times the measured."}, "notes": ["BoltzTraP2 interpolated the bands from 35 irreducible k-points. The sums over the Fermi surface are at 300 K, without spin–orbit coupling. The plasma frequency is Drude's, unscreened. All electrons are taken to have one mean free path λ, which isn't calculated. Correlations that make electrons heavier are left out."], "caution": "The crystal's structure or ground state is in some doubt; see the notes after the results.", "structure": {"cell": {"a": 10.256}, "sites": [["Bi", "24f", 0.0222, 0.1765, 0.6764], ["V", "2a", 0, 0, 0], ["O", "8c", 0.0971, 0.0971, 0.0971], ["O", "8c", 0.3022, 0.3022, 0.3022], ["O", "24f", 0.0091, 0.3667, 0.2524]], "relaxed_in": "r²SCAN+U (U = 1 eV on V)", "starting_structure": "a guess, made by putting other elements into another crystal's structure, and relaxing or resizing it with learned potentials"}, "values": {"plasma_frequency_eV": 1.39, "rms_fermi_velocity_1e5_m_per_s": 2.25, "resistivity_times_mean_free_path_1e-16_ohm_m2": 65.5}, "ground_state": {"method": "r²SCAN+U", "program": "dft", "energy_above_hull_meV_per_atom": 15, "magnetic_order": "none"}, "notes_on_the_results": {"notes": ["The remaining notes are on the crystal's structure and ground state.", "Another structure of this formula, one built by analogy with a form of Bi₁₂ZnO₂₀, in space group I222, which starts out like the crystal and relaxes to a lower minimum, lies 7 meV per atom below the crystal.", "The ground state's Fermi level lies about 0.3 eV above a gap of about 2.9 eV, with 1 electron between them for every 33 atoms. A functional without exact exchange, or a high symmetry, can spread out a carrier that the real crystal traps.", "The crystal comes out as a metal with its U, which suits insulators: a U favours moments, and an order of charges or orbitals that would open a gap can be missed.", "Spin–orbit coupling takes the ground state's density of states at the Fermi level from 0.22 to 0.16 per eV per atom."]}, "run_times": {"this_property": ["r²SCAN+U single point with band energies, 3 runs (33 atoms, 6×6×6 k-mesh): from 24 s (bands at 35 k-points) to 2.5 min (bands at 320 k-points) on 16 vCPUs (AMD EPYC), summing to 3.4 min.", "BoltzTraP2, band interpolation and Boltzmann transport, 2 runs (33 atoms): 2 s (4 bands, 18 irreducible k-points) and 2 s (5 bands, 35 irreducible k-points) on 4 vCPUs (AMD EPYC).", "Together these used 55 vCPU-minutes."]}}